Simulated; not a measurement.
{"formula": "MoTe2", "space_group": "P6_3/mmc", "property": "a dopant's or impurity's charge states, levels and formation energy", "of": {"defect": "Zr on Mo's site"}, "series": ["Guests on Mo's site in MoTe2 (P6_3/mmc)", "Zr on Mo's site in different crystals"], "results": {"r²SCAN+rVV10": {"method": {"name": "r²SCAN+rVV10 supercell at one k-point, searched from several starting structures in PBEsol, corrected for its size, and set against HSE06's band edges, with the energies of the states that are stable or nearly so from a larger supercell of 114 atoms at four k-points", "program": "VASP 6.6.1 for the supercells and the alignment of the band edges, and our DFT code for the host's permittivities, gap in HSE06 and competing phases, with our own scripts for the search, the relaxations and the size correction", "known_error": "As it's run here, against 33 measured levels of 4d and 5d metals on a site (21 in Si or Ge), this method was 0.18 eV off on average, or 14% of the gap (35% at worst), and mostly too high, where guessing mid-gap is 26% off. Any that it didn't find in the gap (5) count as at its edge. That passed our mark. The tests of the method as it's run here weren't blind: the calculation, and our rules for which values count, were refined after results on those cases had been seen, though nothing was fitted to them. Formation energies were checked only for 8 interstitial 3d metals in Si, and were 0.43 eV (16%) from measured ones on average, and mostly too low.", "formation_energies": "They are VASP's, all lowered by 0.01 eV, which is our DFT code's difference from it on single points at a charge of −1, each with its own elements. That is because VASP's PAW files here are lighter."}, "values": {"host_band_gap_in_HSE06_eV": 1.19, "stable_charges": [0, -1, -2], "further_charges_may_be_stable": true, "transition_levels": [{"charges": "0/-1", "above_valence_band_eV": 0.37, "below_conduction_band_eV": 0.82}, {"charges": "-1/-2", "above_valence_band_eV": 0.61, "below_conduction_band_eV": 0.58}], "formation_energy_with_fermi_level_at_valence_band_top_eV": {"0": 1.15, "-1": 1.51, "-2": 2.12}, "formation_energy_with_fermi_level_in_mid_gap_eV": 0.92, "growth_for_these_energies": {"favours_the_defect": "most", "chemical_potentials_from_elements_at_0_K_eV": {"Zr": -2.87, "Mo": -0.6}, "in_equilibrium_with": ["solid ZrTe₂ from the Materials Project"]}, "unpaired_electrons": {"0": 2, "-1": 1, "-2": 0}, "capture_of_a_carrier": {"check_of_the_relaxation_energy": {"method": "r²SCAN+rVV10 in VASP, on its own structures, corrected for each cell's size", "in_the_first_supercell_at_one_k_point_eV": 0.06, "in_114_atoms_with_four_k_points_eV": 0.05}, "charge_before": -2, "captures": "hole", "zero_phonon_line_eV": 0.61, "relaxation_energy_eV": 0.06, "mean_phonon_energy_meV": null, "huang_rhys_factor": null, "classical_barrier_to_nonradiative_capture_eV": null, "emission_peak_if_radiative_eV": 0.54, "emission_width_at_300_K_eV": 0.14}}, "bader_charges": {"method": "Bader's partition of r²SCAN+rVV10's density in our DFT code, on VASP's structures and spins, in units of e. They are usually much smaller than formal charges.", "by_the_cell's_charge": {"0": {"guest": 1.58, "atom_that_it_replaces": 0.68, "nearest_neighbours": [{"element": "Te", "count": 6, "mean_charge": -0.5, "in_the_perfect_crystal": -0.34}]}, "−1": {"guest": 1.56, "atom_that_it_replaces": 0.68, "nearest_neighbours": [{"element": "Te", "count": 6, "mean_charge": -0.53, "in_the_perfect_crystal": -0.34}]}, "−2": {"guest": 1.53, "atom_that_it_replaces": 0.68, "nearest_neighbours": [{"element": "Te", "count": 6, "mean_charge": -0.56, "in_the_perfect_crystal": -0.34}]}}}, "second_code": {"method": "Our DFT code repeated the stable states in r²SCAN+rVV10 as single points on VASP's structures and spins, with its own PAW files and its own energies of the elements. It then searched each for a lower electronic state, with the spin free and the atoms held. The structures, the band edges, any change in a larger supercell and any hydrogen-like estimate are taken from the first calculation, so those aren't checked.", "levels_above_valence_band": {"(0/−1)": {"VASP_eV": 0.37, "dft_eV": 0.38, "difference_as_percent_of_the_gap": 0.8}, "(−1/−2)": {"VASP_eV": 0.61, "dft_eV": 0.62, "difference_as_percent_of_the_gap": 0.8}}, "formation_energy_from_the_elements_in_mid_gap": {"VASP_eV": -1.33, "dft_eV": -1.35, "difference_as_percent": -0.9}, "search_by_charge": {"0": "It found no state more than 0.05 eV lower.", "−1": "It found no state more than 0.05 eV lower.", "−2": "It found no state more than 0.05 eV lower."}}, "g0w0": {"method": "Our DFT code ran G₀W₀ from r²SCAN, without spin–orbit coupling, on the host's own cell, with a k-mesh of 5×5×2, and on the defect's closed shells, with the supercell's 54 sites and one k-point. A closed shell's quasiparticle gives the level with the atoms held, and our own code corrects that for the cell's size, taking its charge as a point. It also adds the change that treating the layers as dielectric slabs makes to r²SCAN+rVV10's level in that cell. VASP's energy of the relaxation that follows is added where an electron leaves, and subtracted where one arrives. A level that takes several electrons at once is the mean of its steps. These levels weren't converged in the cell's size or checked against measurements, and a d or f level can depend strongly on the functional from which G₀W₀ starts.", "host's_gap_eV": 1.09, "levels": {"(−1/−2)": {"r²SCAN+rVV10's_level_as_percent_of_HSE06's_gap": 51, "G₀W₀'s_level_above_its_valence_band_eV": 0.52, "as_percent_of_its_gap": 48, "steps": [{"from_charge": -2, "to_charge": -1, "G₀W₀'s_level_with_the_atoms_held_eV": 0.48, "r²SCAN+rVV10's_relaxation_energy_eV": 0.07, "change_in_a_larger_supercell_eV": -0.02}]}}}}, "HSE06": {"method": {"name": "HSE06 supercell at one k-point, with the atoms relaxed from where r²SCAN+rVV10 left them after a search in PBEsol, and corrected for its size, with r²SCAN+rVV10's changes of energy in a larger supercell of 114 atoms at four k-points", "program": "Our DFT code, after the semilocal runs in VASP 6.6.1, with our own scripts for the search, the relaxations and the size correction", "known_error": "As it's run here, against 33 measured levels of 4d and 5d metals on a site (21 in Si or Ge), this method was 0.12 eV off on average, or 10% of the gap (32% at worst), and mostly too high, where guessing mid-gap is 26% off. Any that it didn't find in the gap (6) count as at its edge. That passed our mark. The tests of the method as it's run here weren't blind: the calculation, and our rules for which values count, were refined after results on those cases had been seen, though nothing was fitted to them."}, "values": {"host_band_gap_eV": 1.21, "stable_charges": [0, -1, -2], "transition_levels": [{"charges": "0/-1", "above_valence_band_eV": 0.26, "below_conduction_band_eV": 0.95}, {"charges": "-1/-2", "above_valence_band_eV": 0.51, "below_conduction_band_eV": 0.7}], "capture_of_a_carrier": {"check_of_the_relaxation_energy": {"method": "r²SCAN+rVV10 in VASP, on its own structures, corrected for each cell's size", "in_the_first_supercell_at_one_k_point_eV": 0.05, "in_114_atoms_with_four_k_points_eV": 0.04}, "charge_before": -1, "captures": "electron", "zero_phonon_line_eV": 0.7, "relaxation_energy_eV": 0.08, "mean_phonon_energy_meV": null, "huang_rhys_factor": null, "classical_barrier_to_nonradiative_capture_eV": null, "emission_peak_if_radiative_eV": 0.62, "emission_width_at_300_K_eV": 0.15}}}, "DD-RSH-CAM": {"method": {"name": "DD-RSH-CAM supercell at one k-point, with the atoms relaxed from where r²SCAN+rVV10 left them after a search in PBEsol, and corrected for its size, with r²SCAN+rVV10's changes of energy in a larger supercell of 114 atoms at four k-points", "program": "Our DFT code, after the semilocal runs in VASP 6.6.1, with our own scripts for the search, the relaxations and the size correction", "known_error": "As it's run here, against 31 measured levels of 4d and 5d metals on a site (21 in Si or Ge), this method was 0.17 eV off on average, or 13% of the gap (32% at worst), and mostly too high, where guessing mid-gap is 25% off. Any that it didn't find in the gap (6) count as at its edge. That passed our mark. It gave no value for 2 more. The tests of the method as it's run here weren't blind: the calculation, and our rules for which values count, were refined after results on those cases had been seen, though nothing was fitted to them."}, "values": {"host_band_gap_eV": 1.14, "stable_charges": [0, -1, -2], "transition_levels": [{"charges": "0/-1", "above_valence_band_eV": 0.26, "below_conduction_band_eV": 0.88}, {"charges": "-1/-2", "above_valence_band_eV": 0.51, "below_conduction_band_eV": 0.63}], "capture_of_a_carrier": {"check_of_the_relaxation_energy": {"method": "r²SCAN+rVV10 in VASP, on its own structures, corrected for each cell's size", "in_the_first_supercell_at_one_k_point_eV": 0.05, "in_114_atoms_with_four_k_points_eV": 0.04}, "charge_before": -1, "captures": "electron", "zero_phonon_line_eV": 0.63, "relaxation_energy_eV": 0.08, "mean_phonon_energy_meV": null, "huang_rhys_factor": null, "classical_barrier_to_nonradiative_capture_eV": null, "emission_peak_if_radiative_eV": 0.55, "emission_width_at_300_K_eV": 0.15}}}}, "agreement": "The functionals r²SCAN+rVV10, HSE06 and DD-RSH-CAM agree that this defect can turn negative (an acceptor level), and that it is stable at a charge of 0, −1 and −2. A level counts here however deep it is, and needn't dope the crystal. Further charges may be stable in r²SCAN+rVV10. Of the levels that can be compared, (0/−1) differs most: r²SCAN+rVV10, HSE06 and DD-RSH-CAM put it 31%, 21% and 23% of the way up their gaps, and differ by 10% of the gap. These results aren't independent: the hybrids start from r²SCAN+rVV10's structures and spins, or from each other's, and try no other charge, and r²SCAN+rVV10 takes HSE06's band edges.", "formation_energy_from_the_elements_in_mid_gap": {"about": "The guest comes from its element at 0 K, and any atom that it replaces returns to its own, so no compound limits their chemical potentials. The Fermi level is in the middle of HSE06's gap, and each method has its own lowest charge there. The elements have r²SCAN's structures and magnetic orders in each method, but for weak moments and moves worth under 0.05 eV, and any change that r²SCAN found in a larger supercell is added in each. Unless it's noted otherwise, the r²SCAN and rev-vdW-DF2 values are VASP's, shifted by our DFT code's difference from it on single points in r²SCAN. The HSE06 value comes from the same code and supercells as its levels, with no dispersion forces. The rev-vdW-DF2 value comes from single points in VASP on r²SCAN's structures and spins, at each charge within 0.5 eV of the lowest in r²SCAN. HSE06's and rev-vdW-DF2's formation energies haven't been checked against measurements. The charge in mid-gap is −1 in r²SCAN+rVV10, −2 in HSE06, −2 in rev-vdW-DF2. HSE06's value rests on elemental Mo and Zr, and a hybrid is poorly suited to a metal with partly filled d bands.", "r²SCAN+rVV10": {"program": "VASP, shifted towards our DFT code", "charge": -1, "energy_eV": -1.35}, "HSE06": {"program": "our DFT code", "charge": -2, "energy_eV": -1.59, "by_charge_with_fermi_level_at_valence_band_top_eV": {"0": -1.14, "−1": -0.89, "−2": -0.38}}, "rev-vdW-DF2": {"program": "VASP, shifted towards our DFT code", "charge": -2, "energy_eV": -1.28}, "agreement": {"on_the_sign": "they agree", "spread_eV": 0.31, "spread_as_percent_of_the_mean_size": 22}}, "explaining_quantities": {"about": "These are for the first supercell, and the charges that came out stable, except those whose energy is only an estimate. Each functional relaxes from the last one's structure, and stops once it's predicted to gain under 8 meV more (16 in r²SCAN, after its first step), so distances may be a few hundredths of an Å off its own minimum, or still the last one's. One k-point can split bonds that should be equal, by as much as 6% for a soft centre in a narrow gap, and so a splitting of that size doesn't show a real distortion. A guest's move off its site may be false too. Orbitals are Kohn–Sham ones at the supercell's one k-point, which misses the band edges, and count from that functional's own valence-band top with no correction for the cell's charge, so they aren't transition levels. The nearest atoms needn't all be bonded.", "host_band_edges_on_r²SCAN+rVV10's_structure_with_the_mean_potentials_aligned": {"r²SCAN+rVV10": {"valence_band_top_eV": 0.0, "conduction_band_bottom_eV": 0.86}, "HSE06": {"valence_band_top_eV": -0.25, "conduction_band_bottom_eV": 0.94}}, "host_static_permittivity_in_r²SCAN_principal_values": [8.9, 20.4, 20.4], "r²SCAN+rVV10": {"moments_and_shares": "within VASP's atomic spheres", "nearest_atoms_of_the_replaced_atom_Å": {"Te": [2.71, 2.71, 2.72, 2.72, 2.72, 2.72]}, "by_charge": {"0": {"nearest_atoms_Å": {"Te": [2.81, 2.81, 2.83, 2.83, 2.85, 2.85]}, "guest_off_its_site_Å": 0.02, "largest_move_of_a_host_atom_Å": 0.12, "the_cell's_moment_μB": 2, "moment_on_the_guest_μB": 0.12, "highest_filled_orbital": {"eV": -0.09, "percent_on_the_guest": 5}, "lowest_empty_orbital": {"eV": 0.15, "percent_on_the_guest": 7}}, "-1": {"nearest_atoms_Å": {"Te": [2.82, 2.82, 2.83, 2.83, 2.84, 2.84]}, "guest_off_its_site_Å": 0.03, "largest_move_of_a_host_atom_Å": 0.12, "the_cell's_moment_μB": 1, "moment_on_the_guest_μB": 0.06, "highest_filled_orbital": {"eV": 0.11, "percent_on_the_guest": 8}, "lowest_empty_orbital": {"eV": 0.37, "percent_on_the_guest": 9}}, "-2": {"no_atom_moved_in_this_functional": true, "nearest_atoms_Å": {"Te": [2.82, 2.82, 2.83, 2.83, 2.83, 2.84]}, "guest_off_its_site_Å": 0.0, "largest_move_of_a_host_atom_Å": 0.12, "the_cell's_moment_μB": 0, "highest_filled_orbital": {"eV": 0.34, "percent_on_the_guest": 9}, "lowest_empty_orbital": {"eV": 1.09, "percent_on_the_guest": 0}}}}, "HSE06": {"moments_and_shares": "Hirshfeld's and Voronoi's, in our DFT code", "nearest_atoms_of_the_replaced_atom_Å": {"Te": [2.7, 2.7, 2.71, 2.71, 2.71, 2.71]}, "by_charge": {"0": {"nearest_atoms_Å": {"Te": [2.81, 2.81, 2.83, 2.83, 2.85, 2.85]}, "guest_off_its_site_Å": 0.04, "largest_move_of_a_host_atom_Å": 0.14, "the_cell's_moment_μB": 2, "moment_on_the_guest_μB": 0.16, "highest_filled_orbital": {"eV": -0.15, "percent_on_the_guest": 2}, "lowest_empty_orbital": {"eV": 0.51, "percent_on_the_guest": 10}}, "-1": {"nearest_atoms_Å": {"Te": [2.81, 2.81, 2.83, 2.83, 2.84, 2.84]}, "guest_off_its_site_Å": 0.05, "largest_move_of_a_host_atom_Å": 0.14, "the_cell's_moment_μB": 1, "moment_on_the_guest_μB": 0.08, "highest_filled_orbital": {"eV": 0.09, "percent_on_the_guest": 8}, "lowest_empty_orbital": {"eV": 0.8, "percent_on_the_guest": 11}}, "-2": {"no_atom_moved_in_this_functional": true, "nearest_atoms_Å": {"Te": [2.81, 2.81, 2.82, 2.82, 2.82, 2.83]}, "guest_off_its_site_Å": 0.0, "largest_move_of_a_host_atom_Å": 0.12, "the_cell's_moment_μB": 0, "highest_filled_orbital": {"eV": 0.35, "percent_on_the_guest": 9}, "lowest_empty_orbital": {"eV": 1.44, "percent_on_the_guest": 0}}}}, "DD-RSH-CAM": {"moments_and_shares": "Hirshfeld's and Voronoi's, in our DFT code", "nearest_atoms_of_the_replaced_atom_Å": {"Te": [2.7, 2.7, 2.71, 2.71, 2.71, 2.71]}, "by_charge": {"0": {"nearest_atoms_Å": {"Te": [2.81, 2.81, 2.83, 2.84, 2.86, 2.86]}, "guest_off_its_site_Å": 0.03, "largest_move_of_a_host_atom_Å": 0.14, "the_cell's_moment_μB": 2, "moment_on_the_guest_μB": 0.14, "highest_filled_orbital": {"eV": -0.12, "percent_on_the_guest": 2}, "lowest_empty_orbital": {"eV": 0.49, "percent_on_the_guest": 10}}, "-1": {"nearest_atoms_Å": {"Te": [2.82, 2.82, 2.83, 2.83, 2.84, 2.84]}, "guest_off_its_site_Å": 0.05, "largest_move_of_a_host_atom_Å": 0.14, "the_cell's_moment_μB": 1, "moment_on_the_guest_μB": 0.07, "highest_filled_orbital": {"eV": 0.1, "percent_on_the_guest": 8}, "lowest_empty_orbital": {"eV": 0.76, "percent_on_the_guest": 11}}, "-2": {"no_atom_moved_in_this_functional": true, "nearest_atoms_Å": {"Te": [2.81, 2.81, 2.82, 2.82, 2.82, 2.83]}, "guest_off_its_site_Å": 0.0, "largest_move_of_a_host_atom_Å": 0.12, "the_cell's_moment_μB": 0, "highest_filled_orbital": {"eV": 0.33, "percent_on_the_guest": 10}, "lowest_empty_orbital": {"eV": 1.39, "percent_on_the_guest": 0}}}}}, "structure": {"host": {"relaxed_in": "r²SCAN+rVV10", "relaxed_by": "our DFT code", "cell": {"a": 3.542, "c": 14.181}, "sites": [["Mo", "2c", "1/3", "2/3", 0.25], ["Te", "4f", "1/3", "2/3", 0.6235]], "starting_structure": "a measured one from the Crystallography Open Database"}, "defect_in_r²SCAN+rVV10": {"supercell_vectors_Å": [[10.627, 0.0, 0.0], [5.313, 9.203, 0.0], [0.0, 0.0, 14.181]], "the_16_nearest_atoms_from_the_guest_by_charge_Å": {"0": [["Te", -1.82, -1.07, 1.86], ["Te", -1.82, -1.07, -1.86], ["Te", 0.02, 2.13, 1.86], ["Te", 0.02, 2.14, -1.86], ["Te", 1.88, -1.09, 1.84], ["Te", 1.88, -1.08, -1.84], ["Mo", -3.55, 0.0, 0.0], ["Mo", -1.77, 3.08, 0.0], ["Mo", -1.82, -3.1, 0.0], ["Mo", 1.76, 3.14, 0.0], ["Mo", 3.63, -0.04, 0.0], ["Mo", 1.9, -3.13, 0.0], ["Te", 0.03, -4.08, 1.76], ["Te", 0.03, -4.07, -1.76], ["Te", 3.54, 2.03, 1.77], ["Te", -3.53, 2.04, 1.79]], "-1": [["Te", 0.0, 2.11, 1.87], ["Te", 0.0, 2.11, -1.87], ["Te", -1.84, -1.09, 1.85], ["Te", -1.84, -1.09, -1.85], ["Te", 1.86, -1.1, 1.84], ["Te", 1.86, -1.09, -1.85], ["Mo", 1.78, 3.07, 0.0], ["Mo", -1.78, 3.08, 0.0], ["Mo", -3.57, -0.04, 0.0], ["Mo", 3.58, -0.04, 0.0], ["Mo", -1.84, -3.12, 0.0], ["Mo", 1.87, -3.13, 0.0], ["Te", -3.53, 2.02, 1.78], ["Te", -3.53, 2.02, -1.78], ["Te", 3.55, 2.02, 1.78], ["Te", 3.55, 2.02, -1.78]], "-2": [["Te", -1.84, -1.06, 1.85], ["Te", -1.84, -1.06, -1.86], ["Te", 0.0, 2.14, 1.85], ["Te", 1.86, -1.06, 1.86], ["Te", 1.85, -1.06, -1.86], ["Te", 0.0, 2.15, -1.86], ["Mo", 1.81, -3.07, 0.0], ["Mo", -1.76, 3.1, 0.0], ["Mo", -1.81, -3.09, 0.0], ["Mo", 1.75, 3.13, 0.0], ["Mo", 3.58, -0.05, 0.0], ["Mo", -3.58, -0.02, -0.01], ["Te", 3.53, 2.04, 1.75], ["Te", 0.0, -4.07, 1.77], ["Te", 3.53, 2.04, -1.76], ["Te", 0.01, -4.07, -1.77]]}}}, "notes": {"on all the methods": ["Charges from +2 to −2 were calculated, in a supercell of 54 atoms whose images lie 10.6 Å apart. There, at one mean-value k-point, away from Γ, VASP relaxed 54 defect structures with PBEsol, and then, with r²SCAN+rVV10, the best at each charge that the defect held. A relaxation stops, often at its first step in the second functional, once it is predicted to gain under 4 meV more in the first or 8 meV in the second (16 after its first step), and that gain is counted. One that runs out of steps may have up to 50 meV left. The size correction (after Kumagai and Oba) uses a static permittivity of 9 to 20 by axis. That correction takes the crystal as uniform, and served for the search's comparisons of sites, structures and spins in PBEsol and r²SCAN+rVV10, and for relaxation energies. For the formation energies and levels it was then replaced, in each functional and supercell, by a like correction for a Gaussian charge in a stack of dielectric slabs, one for each layer, with 0.5 Å of vacuum between them and the same overall permittivities. That includes a dipole across the nearest gap between layers, whose size was matched to the far atoms' potentials. None of the tests against measurements used the slabs. Of the structures in PBEsol, 32 began from random distortions, at charges of +2, 0, −1 and −2, and ten of these came to no usable end. Where PBEsol left other forms near the best there, the lowest few were relaxed in r²SCAN+rVV10 too. That stage found no clearly lower state that is counted.", "An electron that might trap itself beside it wasn't sought.", "Only the nearest neighbours are listed, so longer bonds may be left out.", "Every value leaves out spin–orbit coupling, which in r²SCAN+rVV10 hardly changes the host's gap.", "The host was relaxed with its symmetry kept. On a coarser k-mesh that both codes took, VASP's gap with the supercell's PAW files differs from our DFT code's in HSE06 by −0.004 eV (−0.3%), and in DD-RSH-CAM by +0.008 eV (+0.7%).", "DD-RSH-CAM's share of exact exchange comes from the electronic permittivity in r²SCAN, and wasn't made self-consistent. Fitted to the screening in the random-phase approximation on r²SCAN's bands, its inverse range is 1.32 Å⁻¹.", "The search can still miss a lower structure. In 91 settled defects of a random sample, twelve further random starting structures at each charge that they held lowered the least energy at some Fermi level by over 0.1 eV in 11, in r²SCAN's first supercell. The median of those falls was 0.4 eV (17% of the gap), and the largest 1.9 eV. Counting unstable charges too, 27 of 424 states fell by over 0.1 eV. This record's values include no such further random structures.", "To scale any error here, 0.1 eV is 8.4% of this crystal's gap in HSE06. The tests and other runs of ours that the methods' notes cite mostly used earlier builds of the programs."], "on r²SCAN+rVV10": ["Aligned by the mean electrostatic potential, HSE06's valence-band top lies 0.25 eV below r²SCAN+rVV10's, and its conduction-band bottom 0.08 eV above r²SCAN+rVV10's, whose gap is 0.86 eV with the supercell's settings. Unless it is said below, a deep level stays put while those edges move, so its depth changes by that edge's shift.", "With r²SCAN+rVV10, VASP also relaxed the states that are stable or nearly so in a larger supercell, of 114 atoms whose images lie 15.4 Å apart, and corrected them likewise. That changed their energies by −0.07 eV at 0, −0.10 eV at −1 and −0.11 eV at −2. In that cell they and the perfect crystal were last relaxed with four k-points in place of one, which by itself changed their energies by up to 0.01 eV. The results include those changes, while the structures and the relaxation that follows a capture are the first cell's. Any other charge takes the change of the nearest one that was repeated. Counting from the valence-band top, the first cell alone gave (0/−1) at 0.39 eV; (−1/−2) at 0.62 eV.", "No positive state was found to be stable in the gap (though the crossing (+2/0) lies only 0.31 eV inside the valence band).", "At a charge of 0, with two unpaired electrons and 72% of the atoms' spin on four Mo, it has 6 Te at 2.81 to 2.85 Å, where Mo had 6 Te at 2.72 Å. At a charge of −1, with one unpaired electron and 64% of the atoms' spin on two Mo, it has 6 Te at 2.83 Å, where Mo had 6 Te at 2.72 Å. At a charge of −2, it has 6 Te at 2.83 Å, where Mo had 6 Te at 2.72 Å.", "At a charge of −2 the defect can capture a hole from the valence-band top, which frees 0.61 eV. The atoms then move, by 1.0 amu^½ Å in mass-weighted distance, and give 0.06 eV to phonons, so the emission peaks at 0.54 eV. They relax too little within the cell for the phonons' energy to be told from noise, but by a classical estimate the band is 0.14 eV wide at half its height at 300 K. As it came, that energy is 8 meV, for a Huang–Rhys factor of 7.9, which is only for information. The two states' parabolas cross 1.1 eV up, which is the classical barrier to capture without light. Any error in HSE06's gap passes into these energies. This isn't the light of a transition within Zr's own d or f shells, which wasn't calculated. With so little relaxation the barrier can't be told from noise either. In our tests of an earlier version of this method in GaN, emission peaks were 0.15 to 0.9 eV too low, or 4 to 26% of its gap.", "Each layer's mean position in its plane was held, since in a supercell one defect can make whole layers slide, as it couldn't in a large crystal. Where Zr has a partly filled d or f shell, its levels are less sure, since r²SCAN misplaces such a shell. At a charge of +2 a state with two unpaired electrons lay lowest in PBEsol, but had some of its charge in a band. So the one that was kept, with no unpaired electrons, may be an excited state, and that charge more stable than it seems.", "These numbers aren't settled, and are only for information. With the Fermi level at the valence-band top, the formation energy came out at 1.76 eV at a charge of +2.", "With the Fermi level less than 0.13 eV below the conduction-band bottom its energy is below zero, so it would form until it had pushed the Fermi level back.", "The charge −1 is stable by only 0.12 eV, which is within this method's error, so it may not be stable at all.", "The chemical potentials rest on energies at 0 K in r²SCAN+rVV10, by our DFT code, of the elements, the host and any competing phases, each relaxed within its symmetry and searched for lower magnetic states in small cells. Those phases were picked from lists of known and predicted crystals by earlier calculations and learned potentials' estimates, so one may have been missed. Unmeasured cells that seem to be only the host with a little of the guest weren't counted.", "The formation energy depends only on the difference between the two chemical potentials, and other pairs may give the same."], "on HSE06": ["Our DFT code then relaxed the perfect cell and five of the defect's structures in HSE06, on the same lattice but without dispersion forces. The perfect cell's atoms moved by up to 0.02 Å, which gained 0.13 eV, and the defect's structures were given the same moves beforehand. The valence-band top and the gap of 1.21 eV are HSE06's by our DFT code for the crystal's own cell, whose atoms were relaxed likewise, but on a k-mesh and with its symmetry kept. That widened the gap by 0.02 eV.", "At each structure's end our DFT code searched for a lower electronic state, with the net spin free. The atoms were held in that search, so it can miss a state that is lower only once they have moved. For the states that count it found none more than 0.03 eV lower.", "With r²SCAN+rVV10, VASP also relaxed the states that are stable or nearly so in a larger supercell, of 114 atoms whose images lie 15.4 Å apart, and corrected them likewise. That changed their energies by −0.07 eV at 0, −0.10 eV at −1 and −0.11 eV at −2. In that cell they and the perfect crystal were last relaxed with four k-points in place of one, which by itself changed their energies by up to 0.01 eV. HSE06 wasn't run in that cell, and its energies at those charges are given the same changes. Any other charge takes the change of the nearest one that was repeated.", "As the Fermi level rises through the gap, the defect's charge goes from 0 to −1, then −2. (0/−1) lies 0.26 eV above the valence-band top and 0.95 eV below the conduction-band bottom. (−1/−2) lies 0.51 eV above the valence-band top and 0.70 eV below the conduction-band bottom. No positive state was found to be stable in the gap.", "Counting from the valence-band top, the study from r²SCAN+rVV10's energies, in HSE06's gap of 1.19 eV on r²SCAN's structure, has (0/−1) at 0.37 eV; (−1/−2) at 0.61 eV.", "At a charge of 0, with two unpaired electrons and 69% of the atoms' spin on four Mo, it has 6 Te at 2.81 to 2.85 Å, where Mo had 6 Te at 2.71 Å. At a charge of −1, with one unpaired electron and 58% of the atoms' spin on two Mo, it has 6 Te at 2.81 to 2.84 Å, where Mo had 6 Te at 2.71 Å. At a charge of −2, it has 6 Te at 2.82 Å, where Mo had 6 Te at 2.71 Å.", "In HSE06 some of the charge is in a band at a charge of +2, so that state is left out.", "The defect's own relaxation in HSE06 gained 0.02 eV at 0, 0.01 eV at −1 and 0.00 eV at −2.", "At a charge of −1 the defect can capture an electron from the conduction-band bottom, which frees 0.70 eV. The atoms then move, by 1.9 amu^½ Å in mass-weighted distance, and give 0.08 eV to phonons, so the emission peaks at 0.62 eV. They relax too little within the cell for the phonons' energy to be told from noise, but by a classical estimate the band is 0.15 eV wide at half its height at 300 K. As it came, that energy is 20 meV, for a Huang–Rhys factor of 4.1, which is only for information. The two states' parabolas cross 1.2 eV up, which is the classical barrier to capture without light. Any error in HSE06's gap passes into these energies. This isn't the light of a transition within Zr's own d or f shells, which wasn't calculated. With so little relaxation the barrier can't be told from noise either. This hybrid's light, as it's calculated here, wasn't checked against measurement.", "Each layer's mean position in its plane was held, since in a supercell one defect can make whole layers slide, as it couldn't in a large crystal. Where Zr has a partly filled d or f shell, its levels are less sure, since its starting structures and spins come from semilocal functionals, and a hybrid too can misplace such a shell."], "on DD-RSH-CAM": ["Our DFT code then relaxed the perfect cell and five of the defect's structures in DD-RSH-CAM, on the same lattice but without dispersion forces. The perfect cell's atoms moved by up to 0.02 Å, which gained 0.09 eV, and the defect's structures were given the same moves beforehand. The valence-band top and the gap of 1.14 eV are DD-RSH-CAM's by our DFT code for the crystal's own cell, whose atoms were relaxed likewise, but on a k-mesh and with its symmetry kept. That widened the gap by 0.01 eV. DD-RSH-CAM's share of exact exchange falls from 100% at short range to 6% at long range, which is the inverse of the crystal's electronic permittivity, and is half way between at 0.4 Å. Where a band edge is made of d levels whose shell isn't full, DD-RSH-CAM's gap can be far too wide: by 1 to 3 eV in the monoxides from MnO to NiO (Liu et al., 2020, J. Phys.: Condens. Matter 32, 015502). In our tests it is 0.7 eV too wide in TiO₂, whose shell is empty, and in LiCoO₂, whose cobalt has no moment, it is 6.5 eV where HSE06 gives 4.2.", "At each structure's end our DFT code searched for a lower electronic state, with the net spin free. The atoms were held in that search, so it can miss a state that is lower only once they have moved. For the states that count it found none more than 0.03 eV lower.", "With r²SCAN+rVV10, VASP also relaxed the states that are stable or nearly so in a larger supercell, of 114 atoms whose images lie 15.4 Å apart, and corrected them likewise. That changed their energies by −0.07 eV at 0, −0.10 eV at −1 and −0.11 eV at −2. In that cell they and the perfect crystal were last relaxed with four k-points in place of one, which by itself changed their energies by up to 0.01 eV. DD-RSH-CAM wasn't run in that cell, and its energies at those charges are given the same changes. Any other charge takes the change of the nearest one that was repeated.", "As the Fermi level rises through the gap, the defect's charge goes from 0 to −1, then −2. (0/−1) lies 0.26 eV above the valence-band top and 0.88 eV below the conduction-band bottom. (−1/−2) lies 0.51 eV above the valence-band top and 0.63 eV below the conduction-band bottom. No positive state was found to be stable in the gap.", "Counting from the valence-band top, the study from r²SCAN+rVV10's energies, in HSE06's gap of 1.2 eV, has (0/−1) at 0.37 eV; (−1/−2) at 0.61 eV. That puts (0/−1) 0.82 eV and (−1/−2) 0.58 eV below HSE06's conduction-band bottom.", "At a charge of 0, with two unpaired electrons and 76% of the atoms' spin on five Mo, it has 6 Te at 2.81 to 2.86 Å, where Mo had 6 Te at 2.71 Å. At a charge of −1, with one unpaired electron and 62% of the atoms' spin on three Mo, it has 6 Te at 2.82 to 2.84 Å, where Mo had 6 Te at 2.71 Å. At a charge of −2, it has 6 Te at 2.82 Å, where Mo had 6 Te at 2.71 Å.", "In DD-RSH-CAM some of the charge is in a band at a charge of +2, so that state is left out.", "The defect's own relaxation in DD-RSH-CAM gained 0.02 eV at 0, 0.01 eV at −1 and 0.00 eV at −2.", "At a charge of −1 the defect can capture an electron from the conduction-band bottom, which frees 0.63 eV. The atoms then move, by 1.9 amu^½ Å in mass-weighted distance, and give 0.08 eV to phonons, so the emission peaks at 0.55 eV. They relax too little within the cell for the phonons' energy to be told from noise, but by a classical estimate the band is 0.15 eV wide at half its height at 300 K. As it came, that energy is 19 meV, for a Huang–Rhys factor of 4.0, which is only for information. The two states' parabolas cross 0.98 eV up, which is the classical barrier to capture without light. Any error in DD-RSH-CAM's gap passes into these energies. This isn't the light of a transition within Zr's own d or f shells, which wasn't calculated. With so little relaxation the barrier can't be told from noise either. This hybrid's light, as it's calculated here, wasn't checked against measurement.", "Each layer's mean position in its plane was held, since in a supercell one defect can make whole layers slide, as it couldn't in a large crystal. Where Zr has a partly filled d or f shell, its levels are less sure, since its starting structures and spins come from semilocal functionals, and a hybrid too can misplace such a shell."]}, "run_times": ["HSE06 single point, with a search for lower states, in our DFT code (54 atoms): 388 s on 8 vCPUs (AMD EPYC).", "HSE06 relaxation, with a search for lower states, in our DFT code, 6 runs (54 atoms): 198 to 4,533 s each on 8 vCPUs (AMD EPYC, Intel Xeon).", "HSE06 band edges of the host in our DFT code (6 atoms): 5 s on 16 vCPUs (AMD EPYC).", "HSE06 relaxation of the host's own cell in our DFT code (6 atoms): 12 s on 8 vCPUs (AMD EPYC).", "HSE06 band edges of the host in our DFT code (6 atoms): 23 s on 8 vCPUs (Intel Xeon).", "DD-RSH-CAM single point, with a search for lower states, in our DFT code (54 atoms): 519 s on 8 vCPUs (AMD EPYC).", "DD-RSH-CAM relaxation, with a search for lower states, in our DFT code, 6 runs (54 atoms): 305 to 6,521 s each on 8 vCPUs (AMD EPYC, Intel Xeon).", "DD-RSH-CAM band edges of the host in our DFT code (6 atoms): 8 s on 16 vCPUs (AMD EPYC).", "DD-RSH-CAM relaxation of the host's own cell in our DFT code (6 atoms): 12 s on 8 vCPUs (AMD EPYC).", "DD-RSH-CAM band edges of the host in our DFT code (6 atoms): 22 s on 8 vCPUs (Intel Xeon).", "HSE06 single point, with a search for lower states, in our DFT code (54 atoms): 35 s on one H100.", "DD-RSH-CAM single point, with a search for lower states, in our DFT code (54 atoms): 14 s on one H100.", "HSE06 single point of a reference in our DFT code, 2 runs (1 to 2 atoms): 11 to 18 s each on 8 vCPUs (AMD EPYC).", "r²SCAN+rVV10 single point, with a search for lower states, in our DFT code, 4 runs (54 atoms): 152 to 338 s each on 8 vCPUs (AMD EPYC).", "r²SCAN+rVV10 single point of a reference in our DFT code, 2 runs (1 to 2 atoms): 4 to 15 s each on 8 vCPUs (AMD EPYC, Intel Xeon).", "G₀W₀ of the host in our DFT code (6 atoms): 19 s on 16 vCPUs (AMD EPYC).", "G₀W₀ of a doped supercell in our DFT code (54 atoms): 114 s on 16 vCPUs (AMD EPYC)."]}